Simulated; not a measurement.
{"formula": "RbYNiCl6", "space_group": "P312", "property": "band gap", "method": {"name": "HSE06, without phonons or spin–orbit coupling", "program": "dft", "known_error": "In our tests on 44 magnetic insulators of 3d metals, HSE06 missed the measured gap, mostly an edge of absorption, by 0.7 eV on average, and was usually too wide."}, "notes": ["The least direct gap is taken within one spin.", "HSE06's band edges were sought on its k-mesh, at points where the ground state's bands lie at or near their edges, and where its own levels pointed to a narrower gap. So a place that symmetry doesn't fix is usually taken from those bands, and is only rough.", "Excitations within a partly filled d shell can absorb light far below this gap.", "Coordinates of k are in the reciprocal axes of the conventional cell.", "The remaining notes are on the crystal's structure and ground state.", "r²SCAN+U+rVV10 can choose the wrong magnetic order, or give one to a crystal that really has none."], "caution": "The crystal's structure or ground state is in some doubt; see the notes after the results.", "values": {"band_gap_eV": 4.66, "gap_type": "between opposite spins", "valence_top_at": "near k = (0, 0, 0.17)", "conduction_bottom_at": "near k = (0.33, 0.33, 0.33)", "least_direct_gap_eV": 5.0, "least_direct_gap_at": "near k = (0.32, 0.32, 0.06)", "sizes_of_the_largest_moments_within_atomic_spheres_μB": {"Ni": 1.7}}, "structure": {"cell": {"a": 6.553, "c": 7.191}, "sites": [["Rb", "1a", 0, 0, 0], ["Y", "1d", "1/3", "2/3", 0.5], ["Ni", "1f", "2/3", "1/3", 0.5], ["Cl", "6l", 0.3786, 0.0241, 0.3004]], "relaxed_in": "r²SCAN+U+rVV10 (U = 2.4 eV on Ni)", "starting_structure": "a calculated one from the Alexandria database"}, "ground_state": {"method": "r²SCAN+U+rVV10", "program": "dft", "energy_above_hull_meV_per_atom": 50, "band_gap_eV": 3.61, "magnetic_order": "ferromagnetic", "kind_of_order_is_decided_in_this_method": false}, "notes_on_the_results": {"notes": ["The valence top is in the majority spin, and the conduction bottom in the other.", "The remaining notes are on the crystal's structure and ground state.", "The magnetic order is undecided, since the lowest states are too close to rank with confidence."]}, "run_times": {"this_property": ["HSE06 single point with band energies (9 atoms, 3×3×3 k-mesh, bands at 7 k-points, spin-polarised): 63 s on 16 vCPUs (Intel Xeon)."]}}